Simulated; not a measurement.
{"title": "The residual resistivity of amorphous Ru36Ta54N10", "composition, at.%": {"Ru": 35.7, "Ta": 54.3, "N": 10.0}, "series": ["The residual resistivity of amorphous Ru–Ta–N with Ru:Ta about 2:3", "The residual resistivity of amorphous Ru–Ta–N with about 10 at.% N"], "method": "The Kubo–Greenwood formula, summed by our own script on the levels and velocities of plane-wave PAW DFT in VASP 6.6.1, in r²SCAN, PBEsol and LDA, all on structures that PBEsol relaxed at 520 eV on 2×2×2 k-points. Each method has one self-consistent run on each cell, on 8 other inequivalent k-points, at 400 eV, with a Gaussian smearing of 0.1 eV and the PBE PAW datasets N, Ru and Ta. The runs have no spin, and no moments were tried. A periodic cell conducts perfectly by itself, so each one's conductivity, as a mean over directions, was summed with an added scattering rate η of 0.1 to 0.5 eV (a Lorentzian's half width), and fitted to 1/(ρ + aη) + cη. The result is the cells' mean ρ, and the extrapolation is our own. The atoms are at rest, so it leaves out phonons, as well as grain boundaries, surfaces, spin–orbit coupling and localisation beyond the cell.", "structures found by": "Three glasses of 140 atoms in a cube were quenched on the learned potential PET-MAD-XS, which has no spin, with every mass set to 40 u. Each random packing was held at 4200 K for 4 ps, cooled to 1260 K at a fixed volume, in 20 ps, and then further at zero pressure. The learned potential PET-MAD relaxed its atoms, and PBEsol then relaxed those and its volume. That is a far faster quench than any real one, and a deposited film may be less dense, differently ordered, partly crystalline or of several phases.", "our tests": "We haven't tested the size of the glass's cell, or the speed of its quench.", "lab check": "This method missed its lab check on glasses. r²SCAN (or PBEsol, for one with moments) was off by a factor of 1.5 on average, where our limit for passing is 1.35, against the measured resistivities of 14 amorphous alloys of transition metals with Si, Al or N. It was too low for 12 of them, and sevenfold too low for the richest in Si. It also put two of Ti with Si in the wrong order, among three pairs that differ only in composition. All were of two elements, only one had N, and none had Cu, Ru, Rh, Ir, B, C, O or two transition metals.", "results": {"r²SCAN": {"the residual resistivity, in µΩ·cm": 169, "the same from each cell alone, µΩ·cm": [163, 170, 175], "the same from η of 0.2 to 0.6 eV, µΩ·cm": 165, "states at the Fermi level, per eV and atom": 0.65}, "PBEsol": {"the residual resistivity, in µΩ·cm": 157, "the same from each cell alone, µΩ·cm": [153, 156, 161], "the same from η of 0.2 to 0.6 eV, µΩ·cm": 154, "states at the Fermi level, per eV and atom": 0.7}, "LDA": {"the residual resistivity, in µΩ·cm": 153, "the same from each cell alone, µΩ·cm": [150, 153, 157], "the same from η of 0.2 to 0.6 eV, µΩ·cm": 150, "states at the Fermi level, per eV and atom": 0.71}}, "the methods' range, as % of their mean": 10, "each element's rough share of the states at the Fermi level within the atoms' spheres, in r²SCAN, %": {"Ru": 43, "Ta": 56, "N": 1}, "the relaxed cells, in PBEsol": {"density, g/cm³": 14.8, "shortest and typical distance from an atom of the first element to the nearest of the second, Å": {"N–N": [2.49, 3.14], "N–Ru": [2.04, 2.97], "N–Ta": [1.98, 2.07], "Ru–Ru": [2.4, 2.7], "Ru–Ta": [2.38, 2.52], "Ta–Ta": [2.59, 2.83]}}, "the first cell": {"vectors, Å": [[12.895, 0.0, 0.0], [0.0, 12.895, 0.0], [0.0, 0.0, 12.895]], "atoms, Å": [["N", 4.98, 11.74, 2.24], ["N", 4.2, 1.37, 3.05], ["N", 8.13, 4.6, 2.19], ["N", 2.79, 4.73, 6.35], ["N", 1.15, 12.16, 1.78], ["N", 1.64, 12.35, 7.53], ["N", 7.39, 6.98, 11.57], ["N", 2.71, 9.28, 4.11], ["N", 2.4, 2.04, 6.59], ["N", 6.17, 12.24, 0.11], ["N", 4.36, 11.6, 8.3], ["N", 8.93, 0.23, 7.02], ["N", 5.73, 8.99, 6.48], ["N", 8.27, 2.27, 3.69], ["Ru", 8.57, 6.62, 6.14], ["Ru", 6.42, 4.6, 5.32], ["Ru", 4.21, 8.76, 0.79], ["Ru", 7.77, 0.99, 10.08], ["Ru", 2.71, 5.42, 10.12], ["Ru", 4.88, 6.85, 4.21], ["Ru", 5.68, 4.39, 10.81], ["Ru", 9.62, 4.08, 0.63], ["Ru", 10.56, 10.29, 7.29], ["Ru", 10.2, 7.86, 7.9], ["Ru", 0.92, 7.1, 11.53], ["Ru", 11.48, 12.32, 8.91], ["Ru", 7.55, 7.02, 3.92], ["Ru", 10.06, 1.31, 0.74], ["Ru", 10.82, 12.62, 3.11], ["Ru", 12.32, 11.33, 11.74], ["Ru", 1.4, 5.31, 3.08], ["Ru", 8.42, 8.89, 1.79], ["Ru", 7.53, 2.91, 12.04], ["Ru", 4.84, 8.69, 8.36], ["Ru", 1.88, 10.26, 10.89], ["Ru", 7.97, 3.67, 9.6], ["Ru", 8.19, 6.19, 8.62], ["Ru", 11.94, 4.4, 4.39], ["Ru", 12.68, 10.53, 1.7], ["Ru", 1.39, 2.25, 0.08], ["Ru", 8.87, 10.78, 3.56], ["Ru", 10.19, 6.64, 3.88], ["Ru", 3.81, 5.56, 1.44], ["Ru", 11.31, 7.61, 10.15], ["Ru", 8.56, 10.31, 12.25], ["Ru", 0.4, 7.55, 1.51], ["Ru", 12.57, 1.48, 4.55], ["Ru", 5.4, 3.34, 0.56], ["Ru", 2.9, 11.4, 4.97], ["Ru", 9.92, 12.68, 11.18], ["Ru", 9.87, 7.91, 12.65], ["Ru", 3.66, 1.06, 12.63], ["Ru", 2.12, 1.59, 10.4], ["Ru", 12.67, 7.14, 4.09], ["Ru", 6.12, 12.0, 4.05], ["Ru", 1.69, 8.2, 7.38], ["Ru", 4.6, 9.41, 10.93], ["Ru", 5.98, 4.79, 8.11], ["Ru", 12.21, 2.22, 9.08], ["Ru", 11.43, 10.58, 4.6], ["Ru", 12.66, 4.35, 7.43], ["Ru", 5.71, 0.75, 6.12], ["Ru", 4.17, 3.15, 9.17], ["Ru", 6.96, 9.68, 9.7], ["Ta", 4.35, 11.24, 0.12], ["Ta", 5.83, 6.9, 9.9], ["Ta", 4.34, 10.04, 3.14], ["Ta", 6.46, 2.23, 8.01], ["Ta", 3.78, 12.1, 10.3], ["Ta", 0.4, 3.88, 10.7], ["Ta", 4.29, 3.2, 6.48], ["Ta", 8.67, 7.97, 10.23], ["Ta", 0.61, 2.96, 2.6], ["Ta", 0.98, 12.37, 9.55], ["Ta", 10.98, 8.68, 2.49], ["Ta", 1.28, 6.16, 5.89], ["Ta", 5.32, 1.6, 10.81], ["Ta", 8.84, 4.37, 4.14], ["Ta", 10.51, 2.27, 3.21], ["Ta", 0.62, 12.22, 3.83], ["Ta", 10.82, 12.83, 5.93], ["Ta", 12.8, 9.51, 9.25], ["Ta", 2.94, 1.14, 4.68], ["Ta", 3.06, 12.64, 2.27], ["Ta", 1.38, 3.41, 5.34], ["Ta", 11.63, 5.43, 2.05], ["Ta", 6.62, 8.69, 12.33], ["Ta", 1.28, 5.16, 0.4], ["Ta", 6.21, 12.4, 8.51], ["Ta", 0.48, 1.09, 7.08], ["Ta", 8.3, 0.25, 2.99], ["Ta", 6.13, 6.9, 6.61], ["Ta", 8.27, 1.75, 5.69], ["Ta", 3.33, 2.97, 1.95], ["Ta", 0.16, 11.1, 6.69], ["Ta", 8.47, 4.16, 7.04], ["Ta", 1.66, 12.32, 12.6], ["Ta", 8.8, 6.41, 1.6], ["Ta", 5.6, 0.74, 1.52], ["Ta", 5.8, 2.38, 3.96], ["Ta", 3.61, 6.81, 12.17], ["Ta", 8.93, 11.78, 8.63], ["Ta", 10.02, 2.62, 11.19], ["Ta", 10.59, 4.65, 9.16], ["Ta", 11.44, 5.75, 11.91], ["Ta", 9.46, 8.86, 5.2], ["Ta", 10.26, 11.33, 0.84], ["Ta", 2.71, 8.06, 9.76], ["Ta", 10.96, 5.85, 6.39], ["Ta", 8.64, 5.33, 11.39], ["Ta", 0.3, 6.37, 8.88], ["Ta", 3.33, 3.62, 11.79], ["Ta", 3.41, 0.59, 7.74], ["Ta", 10.92, 2.89, 6.23], ["Ta", 6.18, 5.82, 12.79], ["Ta", 11.95, 3.22, 0.34], ["Ta", 3.65, 5.96, 7.79], ["Ta", 2.71, 7.51, 2.85], ["Ta", 6.57, 11.59, 11.11], ["Ta", 12.24, 8.39, 6.4], ["Ta", 7.99, 0.34, 12.78], ["Ta", 6.89, 10.88, 1.63], ["Ta", 2.63, 10.57, 8.03], ["Ta", 6.14, 4.92, 2.66], ["Ta", 12.04, 8.88, 12.46], ["Ta", 7.98, 11.71, 5.83], ["Ta", 3.71, 8.56, 5.74], ["Ta", 3.61, 4.8, 4.3], ["Ta", 9.64, 1.69, 8.35], ["Ta", 7.72, 2.67, 1.71], ["Ta", 1.92, 3.4, 8.26], ["Ta", 0.72, 9.42, 4.03], ["Ta", 1.88, 9.22, 0.27], ["Ta", 5.06, 11.02, 6.36], ["Ta", 6.65, 9.28, 4.54], ["Ta", 12.29, 1.03, 11.39], ["Ta", 12.47, 0.54, 1.37], ["Ta", 10.41, 10.23, 10.48], ["Ta", 6.03, 7.78, 2.09], ["Ta", 7.71, 9.28, 7.41]]}, "run_times": ["melting and quenching, on the learned potential PET-MAD-XS, 3 runs (140 atoms): 1,126 to 1,137 s each on 4 vCPUs (AMD EPYC).", "relaxations with the learned potential PET-MAD, and not DFT, 3 runs (140 atoms): 31 to 65 s each on 4 vCPUs (AMD EPYC).", "PBEsol relaxation, in VASP, 9 runs (140 atoms): 367 to 3,587 s each on 32 vCPUs (AMD EPYC, Intel Xeon).", "r²SCAN single point with optical matrix elements, in VASP, 3 runs (140 atoms): 916 to 1,521 s each on 32 vCPUs (AMD EPYC, Intel Xeon).", "PBEsol single point with optical matrix elements, in VASP, 3 runs (140 atoms): 844 to 1,210 s each on 32 vCPUs (AMD EPYC, Intel Xeon).", "LDA single point with optical matrix elements, in VASP, 3 runs (140 atoms): 992 to 1,267 s each on 32 vCPUs (AMD EPYC)."]}